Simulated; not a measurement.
{"formula": "MgPdAgAu", "space_group": "F-43m", "property": "plasma frequency and Fermi velocity", "method": {"name": "r²SCAN", "program": "The DFT code and BoltzTraP2 26.3.1", "known_error": "In our tests on 28 metals, its plasma frequencies missed the measured ones by 13% in the median and were mostly too high, most of all in the magnets Fe and FeSn, at 1.7 and 2.6 times the measured."}, "notes": ["BoltzTraP2 interpolated the bands from 120 irreducible k-points. The sums over the Fermi surface are at 300 K, without spin–orbit coupling. The plasma frequency is Drude's, unscreened. All electrons are taken to have one mean free path λ, which isn't calculated. Correlations that make electrons heavier are left out."], "structure": {"cell": {"a": 6.432}, "sites": [["Mg", "4a", 0, 0, 0], ["Pd", "4c", 0.25, 0.25, 0.25], ["Ag", "4b", 0.5, 0.5, 0.5], ["Au", "4d", 0.75, 0.75, 0.75]], "relaxed_in": "r²SCAN", "starting_structure": "a calculated one from the Open Quantum Materials Database"}, "values": {"plasma_frequency_eV": 7.89, "rms_fermi_velocity_1e5_m_per_s": 11.4, "resistivity_times_mean_free_path_1e-16_ohm_m2": 9.15}, "ground_state": {"method": "r²SCAN", "program": "dft", "energy_above_hull_meV_per_atom": 62, "magnetic_order": "none"}, "notes_on_the_results": {"notes": ["On their own k-mesh, these sums have 0.30 states per eV and atom at the Fermi level."]}, "run_times": {"this_property": ["r²SCAN single point with band energies, 3 runs (4 atoms, 9×9×9 k-mesh): from 7 s (bands at 47 k-points) to 16 s (bands at 320 k-points) on 4 vCPUs (AMD EPYC), summing to 32 s.", "BoltzTraP2, band interpolation and Boltzmann transport, 2 runs (4 atoms, 3 bands): 9 s (120 irreducible k-points) and 10 s (47 irreducible k-points) on 4 vCPUs (AMD EPYC).", "Together these used 3.4 vCPU-minutes."]}}